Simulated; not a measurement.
{"formula": "Ge3SiO8", "space_group": "P3_221", "property": "core-level shift in X-ray photoemission", "of": {"line": "Ge 3d", "reference": "germanium, in space group 227"}, "method": {"name": "r²SCAN without spin–orbit coupling, with a core electron taken out of one atom in a supercell of 72 atoms, and the valence electrons relaxed (ΔSCF). Our own script subtracts the reference crystal's result", "program": "VASP 6.6.1, with our DFT code and pydefect 0.10.1 for a charged supercell's images", "known_error": "In our tests on 16 lines of oxides with a gap, 11 shifts were 0.4 to 1.5 eV above the measured ones, by 1.1 on average, and the others, which were Ti's and those of the narrow-gap Bi₂O₂Se, were up to 0.8 below them."}, "notes": ["The hole leaves the supercell charged. The screening part includes a correction of +0.74 eV for its periodic images, with the electrons' permittivity of 2.8 that our DFT code gives in r²SCAN.", "Where Ge is bonded to oxygen or fluorine, as here, its line is less sure than usual. In our tests on oxides, a second code's shifts differed from VASP's by 0.3 to 0.5 eV.", "Counted from the valence band's top, as the known error's measurements of such crystals are too, a shift tells as much of that top as of the atom's charge. Counted from the Fermi level, as most spectra are, the line would lie higher by up to that top's real distance from the conduction band. The top is r²SCAN's, whose error differs between kinds of state, so a small shift between two crystals with unlike tops may be the functional's.", "The reference is counted from its valence band's top, so the shift is higher than it would be from its Fermi level, by up to its gap. The reference's hole is corrected for its periodic images, and that is subtracted with it.", "The sites of Ge are numbered as the structure lists them, and a value without a site is the mean over its atoms.", "A positive shift is a higher binding energy than the reference's. The initial-state part is from the level's depth in the ground state, and the screening part is positive where the hole is screened less well than in the reference. Satellites, vibrations and surfaces are left out.", "The level's depth is from the crystal's own cell, and the screening part from two runs of the supercell with the same settings, with the hole and without. There the hole's atom is a species of its own, and the others may have softer PAW files.", "The reference was calculated at its measured structure.", "The remaining notes are on the crystal's structure and ground state.", "The gap in r²SCAN is typically 20 to 30% too narrow, by our tests."], "structure": {"cell": {"a": 9.944, "c": 5.6}, "sites": [["Ge", "3a", 0.2703, 0, "2/3"], ["Ge", "6c", 0.2274, 0.73, 0.0142], ["Si", "3a", 0.7774, 0, "2/3"], ["O", "6c", 0.0523, 0.7101, 0.109], ["O", "6c", 0.0579, 0.1987, 0.0944], ["O", "6c", 0.1476, 0.4494, 0.4339], ["O", "6c", 0.1943, 0.5485, 0.9233]], "relaxed_in": "r²SCAN", "starting_structure": "an ordered model of a disordered alloy, made by putting other elements into a structure from the Materials Project or the Crystallography Open Database and relaxing it with the learned potential PET-OMat"}, "values": {"binding_energy_from_the_valence_band_top_eV": 28.57, "binding_energy_shift_eV": -0.79, "initial_state_part_eV": -2.28, "screening_part_eV": 1.49, "binding_energy_from_the_valence_band_top_by_site_eV": {"Ge1": 28.61, "Ge2": 28.55}, "binding_energy_shift_by_site_eV": {"Ge1": -0.75, "Ge2": -0.81}, "initial_state_part_by_site_eV": {"Ge1": -2.25, "Ge2": -2.29}, "screening_part_by_site_eV": {"Ge1": 1.5, "Ge2": 1.48}, "counted_from": "the valence band's top", "reference_counted_from": "the valence band's top"}, "ground_state": {"method": "r²SCAN", "program": "our DFT code", "energy_above_hull_meV_per_atom": 51, "magnetic_order": "none"}, "run_times": {"this_property": ["Our DFT code, r²SCAN DFPT permittivity and Born charges with their ground state (36 atoms, 36 k-points, further k-points of its own for the field's response): 46 s on 16 vCPUs (AMD EPYC).", "Our DFT code, r²SCAN DFPT permittivity and Born charges with their ground state (2 atoms, 9×9×9 k-mesh, further k-points of its own for the field's response): 6 s on 4 vCPUs (AMD EPYC).", "pydefect, image-charge correction, 2 runs: 2 to 3 s each on 4 vCPUs (AMD EPYC).", "Its runs, timed or not, include those on its reference."]}}